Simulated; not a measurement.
{"formula": "KGdGeS4", "space_group": "P2_1", "property": "Bader charges", "method": {"name": "r²SCAN+rVV10, with Bader's analysis of the density", "program": "our DFT code", "known_error": "In our tests on over 100 crystals, our DFT code's and VASP's mean charges of an element differed by 0.01 e in the median, and by about 0.3 e at most, in perchlorates, where our DFT code's match a calculation with all the electrons."}, "notes": ["A Bader charge is not an oxidation state: in a salt it's usually smaller, and in an alloy it also counts how the atoms share the space.", "Our own script averages the atoms' charges, and gives any maximum of the density on a bond between two like atoms of a non-metal or metalloid to those atoms.", "The remaining notes are on the crystal's structure and ground state.", "The gap in r²SCAN+rVV10 is typically 20 to 30% too narrow, by our tests.", "r²SCAN+rVV10 can choose the wrong magnetic order, or give one to a crystal that really has none."], "caution": "The crystal's structure or ground state is in some doubt; see the notes after the results.", "values": {"mean_charges_e": {"K": 0.85, "Gd": 1.96, "Ge": 1.4, "S": -1.05}, "mean_basin_volumes_Å3": {"K": 21.6, "Gd": 16.8, "Ge": 12.1, "S": 31.3}}, "structure": {"cell": {"a": 6.497, "b": 6.655, "c": 8.528, "beta": 107.82}, "sites": [["K", "2a", 0.2378, 0, 0.437], ["Gd", "2a", 0.2701, 0.0151, 0.9472], ["Ge", "2a", 0.2788, 0.4811, 0.1794], ["S", "2a", 0.0785, 0.4787, 0.3428], ["S", "2a", 0.0707, 0.4206, 0.9252], ["S", "2a", 0.4726, 0.7418, 0.7749], ["S", "2a", 0.4847, 0.7519, 0.2085]], "relaxed_in": "r²SCAN+rVV10", "starting_structure": "a calculated one from the Materials Project"}, "ground_state": {"method": "r²SCAN+rVV10", "program": "our DFT code", "energy_above_hull_meV_per_atom": 0, "magnetic_order": "antiferromagnetic", "kind_of_order_is_decided_in_this_method": false}, "notes_on_the_results": {"notes": ["The remaining notes are on the crystal's structure and ground state.", "The magnetic order is undecided, since the lowest states are too close to rank with confidence.", "The gap depends on the order: in r²SCAN+rVV10 and on the same k-points, another state, with a net moment of 7.0 μB per formula unit, has a gap that is 0.08 eV narrower."]}, "run_times": {"this_property": ["Our DFT code, r²SCAN+rVV10 single point with Bader charges (14 atoms, 120 k-points, spin-polarised): 2.0 min on 16 vCPUs (AMD EPYC)."]}}